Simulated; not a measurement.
{"subject": "A step of wet etching: the Si–C bond of Si(OH)F₂–CH₂SiH₃, attacked in water by H₃PO₄, with 3 further water molecules", "context": "The cluster is a free molecule that stands for one site of SiC or SiCO, with no lattice to hold it. The etchant is met in hot phosphoric acid. Clusters and etchants are crossed systematically, so this needn't be a workable etch, and one step's rate isn't a film's etch rate.", "cluster_smiles": "O[Si:1](F)(F)[CH2:2][SiH3]", "etchant_smiles": "[OH:3]P(O)(O)=O", "numbered_atoms": "1 is the centre, 2 leaves it, and 3 or an atom like it attacks. Protons on N, O, S and halogens are free to move, so the names are of the starting forms.", "total_charge": 0, "method": {"search": "A learned potential (OrbMol-v2), with a correction for the solvent that we fitted to DFT, searched at random for the complexes, intermediates and saddles, with protons passing directly or by way of the other molecules. It kept only paths on which the named etchant breaks the named bond, though a water may bind the centre too, and which leave the cluster's other bonds whole. So an attack by another of the molecules, on another bond or on a capping group may be faster. Most of that search ran on a quicker network that we taught to copy the potential, which then refined the lowest. All structures are closed shells, so no path by way of radicals, or of the solid's own electrons and holes, was searched.", "structures_and_vibrations": "B3LYP-D4 in PySCF, in a C-PCM continuum of water with SMD's radii (but at least 2 Å for metals), then converged the lowest candidates, followed each saddle downhill to both its ends by relaxations in short steps, and gave the vibrations, by differences of its forces. Its basis is def2-SVP on H to F, and def2-TZVP on heavier atoms without the main groups' f functions, with diffuse functions on N, chalcogens and halogens. Every structure, vibration and energy here is from DFT or beyond. ", "energies": "Final energies are single points by PySCF, in the def2-TZVPD basis with density fitting, in SMD's continuum of water at 25 °C, with SMD18's radii for Br and I and at least 2 Å for each metal. Elements past Kr have def2's scalar-relativistic core potentials, and there is no other relativity, no spin–orbit coupling and no counterpoise correction. The second continuum is C-PCM, with 1.2 times the van der Waals radii (1.32 Å for H, and at least 2.4 Å for metals) and no surface tensions. The values in a vacuum are on the same structures. There most ions with two or more negative charges don't bind their last electrons, which only the basis holds in. CCSD(T) is a composite estimate of its basis limit in a vacuum, with ωB97M-V's solvation energy added: Hartree–Fock in quadruple zeta, MP2's correlation extrapolated from triple and quadruple zeta (both by PySCF), and Psi4's DLPNO-CCSD(T) less its local MP2 in triple zeta, with its normal cut-offs, but for a tight one on pairs and looser ones on triples. The bases are jun-cc-pV(n+d)Z for H, B to F and Al to Cl, cc-pwCVnZ for the d block, and aug-cc-pwCVnZ less its highest diffuse shell for the heavier p block, with core potentials from Cu on. The d block's outer cores and the heavier p block's d shells are correlated, and other cores are frozen. On 14 small reactions of ours, the local approximation was 0.014 eV (0.6% of their mean size) from canonical CCSD(T) on average, and at most 0.04 eV (3%), and bound every complex a little too weakly.", "charges_and_bond_orders": "Charges, Wiberg's bond orders (both in intrinsic atomic orbitals) and frontier levels are ωB97M-V's in SMD. Atoms are numbered by their lines in that point's own structure, and angles are in degrees.", "free_energies": "A free energy adds to each method's energy the zero-point and thermal terms of a rigid rotor and harmonic oscillator, with Grimme's free-rotor entropy for soft modes, at 1 mol/L. Each state is the lowest arrangement that was found for it, with no symmetry number or entropy of conformers, so values are for one bond. Changes of conformer and of hydrogen bonds, the moves of protons away from an intermediate's centre or within the reactants' and products' complexes, and a metal's uptake of water are all taken to be fast.", "barriers_and_rates": "The barrier is the largest rise in free energy along the path, from the separate reactants, their complex, or any intermediate that is reached before that rise's top. B3LYP-D4, with estimated thermal terms, judges which minima off the path are so reached. But where such a minimum seemed deep enough to raise the barrier, and its way in lay within about 30 kJ/mol of that top, ωB97M-V at 25 °C settles it for all methods. Every method's barrier is along the path that is lowest by ωB97M-V, which needn't be its own lowest. Rates are Eyring's, with no tunnelling or recrossing. The continuum is that of pure water at 25 °C at every temperature, which is a rough stand-in for a hot or concentrated bath, and its own entropy is counted in the energy. Bringing molecules together costs a gas's entropy here, so a barrier from the separate reactants probably grows too fast with temperature, by roughly 15 kJ/mol in 100 K, and these rates give no reliable activation energy."}, "known_errors": "These calculations missed their check against measurements, in every method. On 31 measured rates of molecules in water, ωB97M-V's barriers are 13 kJ/mol (17%) off on average, which is over a hundredfold in rate. It orders 49 of 53 clearly different pairs of molecules' rates rightly, but its differences are about as far off as the measured ones are large. Against 19 etch rates of Si, Ge and their compounds, each taken as one site's barrier, it's 27 kJ/mol (30%) off, and orders only 16 of 21 clear pairs rightly, so it doesn't predict selectivities. Its 22 activation energies are 30 kJ/mol (51%) too low on average. No molecule tested an oxidation, fluoride's attack on Si, or any bond of Si or Ge but Si–O, and nothing tested HfO₂, ZrO₂, a low-k film or any III–V compound but AlN. In our own tests, three new searches in place of the one, with an earlier and less thorough way of following them up, moved 102 barriers by 4 kJ/mol (6%) on average, 13 of them by over 10, and by at most 26. Converging and vibrating the structures again in a triple-zeta basis on every atom moved 21 smaller cases' barriers by 1.2 kJ/mol (1.4%) on average, and by at most 4. The forces leave out the grid's response. Adding it, on a finer grid, moved 34 structures' free energies by 0.3 kJ/mol on average (0.4% of a typical barrier), and by at most 3.", "separate_reactants": {"about": "The zero of every level is the cluster alone at 1 mol/L, and the etchant together with its waters at 1 mol/L, each in the continuum.", "cluster": {"centre": "Si2", "centre's_charge": 1.97, "centre's_neighbours": [{"atoms": "Si2–C5", "group": "CH₂(Si), which leaves", "length_ang": 1.821, "bond_order": 0.82, "charge": -1.16}, {"atoms": "Si2–O1", "group": "OH", "length_ang": 1.62, "bond_order": 0.81, "charge": -0.9, "hydrogen_bonds_accepted": 0, "angle_from_the_leaving_atom": 112}, {"atoms": "Si2–F3", "group": "F", "length_ang": 1.612, "bond_order": 0.63, "charge": -0.58, "hydrogen_bonds_accepted": 0, "angle_from_the_leaving_atom": 111}, {"atoms": "Si2–F4", "group": "F", "length_ang": 1.612, "bond_order": 0.63, "charge": -0.58, "hydrogen_bonds_accepted": 0, "angle_from_the_leaving_atom": 111}], "highest_filled_eV": -11.476, "lowest_empty_eV": 0.779}, "etchant_with_its_waters": {"molecules": "H₃PO₄ + 3 H₂O", "highest_filled_eV": -11.023, "imaginary_modes_counted_as_real_per_cm": ["14i"]}}, "mechanism": "associative: the centre takes a new group, and the bond breaks afterwards", "lowest_path_found": [{"point": "the reactants' complex", "molecules": "Si₂CH₆OF₂ + H₃PO₄ + 3 H₂O", "free_energy_at_25_C_kJ_per_mol": {"ωB97M-V": 18.6, "PBE0-D3(BJ)": 11.3, "r²SCAN-D4": 10.4, "LC-ωPBE-D3(BJ)": 16.4, "ωB97M-V in C-PCM": 18.1}, "energy_without_thermal_terms_by_ωB97M-V_kJ_per_mol": -45.1, "centre": "Si2", "centre's_charge": 1.97, "centre's_neighbours": [{"atoms": "Si2–C5", "group": "CH₂(Si), which leaves", "length_ang": 1.825, "bond_order": 0.8, "charge": -1.16}, {"atoms": "Si2–O1", "group": "OH", "length_ang": 1.619, "bond_order": 0.79, "charge": -0.91, "hydrogen_bonds_accepted": 1, "angle_from_the_leaving_atom": 116}, {"atoms": "Si2–F3", "group": "F", "length_ang": 1.609, "bond_order": 0.64, "charge": -0.58, "hydrogen_bonds_accepted": 0, "angle_from_the_leaving_atom": 112}, {"atoms": "Si2–F4", "group": "F", "length_ang": 1.613, "bond_order": 0.64, "charge": -0.58, "hydrogen_bonds_accepted": 0, "angle_from_the_leaving_atom": 110}]}, {"point": "saddle 1", "what": "Between the two ends of its descents, Si2–O11 forms.", "unstable_mode_per_cm": "89i", "that_mode_mostly_changes": ["Si2–O11"], "free_energy_at_25_C_kJ_per_mol": {"ωB97M-V": 35.9, "PBE0-D3(BJ)": 38.7, "r²SCAN-D4": 36.1, "LC-ωPBE-D3(BJ)": 39.2, "ωB97M-V in C-PCM": 36.1}, "energy_without_thermal_terms_by_ωB97M-V_kJ_per_mol": -22.0, "centre": "Si2", "centre's_charge": 1.89, "centre's_neighbours": [{"atoms": "Si2–C5", "group": "CH₂(Si), which leaves", "length_ang": 1.848, "bond_order": 0.78, "charge": -1.13}, {"atoms": "Si2–O1", "group": "OH", "length_ang": 1.633, "bond_order": 0.8, "charge": -0.91, "hydrogen_bonds_accepted": 0, "angle_from_the_leaving_atom": 124}, {"atoms": "Si2–F3", "group": "F", "length_ang": 1.64, "bond_order": 0.58, "charge": -0.57, "hydrogen_bonds_accepted": 1, "angle_from_the_leaving_atom": 117}, {"atoms": "Si2–F4", "group": "F", "length_ang": 1.662, "bond_order": 0.55, "charge": -0.63, "hydrogen_bonds_accepted": 0, "angle_from_the_leaving_atom": 99}, {"atoms": "Si2–O11", "group": "O(P)", "length_ang": 2.194, "bond_order": 0.25, "charge": -1.0, "hydrogen_bonds_accepted": 0, "angle_from_the_leaving_atom": 84}]}, {"point": "intermediate 1", "what": "an adduct", "molecules": "Si₂CH₉PO₅F₂ + 3 H₂O", "free_energy_at_25_C_kJ_per_mol": {"ωB97M-V": 33.6, "PBE0-D3(BJ)": 32.6, "r²SCAN-D4": 28.4, "LC-ωPBE-D3(BJ)": 33.6, "ωB97M-V in C-PCM": 31.7}, "energy_without_thermal_terms_by_ωB97M-V_kJ_per_mol": -36.5, "centre": "Si2", "centre's_charge": 1.87, "centre's_neighbours": [{"atoms": "Si2–C5", "group": "CH₂(Si), which leaves", "length_ang": 1.86, "bond_order": 0.77, "charge": -1.12}, {"atoms": "Si2–O1", "group": "OH", "length_ang": 1.677, "bond_order": 0.71, "charge": -0.86, "hydrogen_bonds_accepted": 1, "angle_from_the_leaving_atom": 123}, {"atoms": "Si2–F3", "group": "F", "length_ang": 1.658, "bond_order": 0.57, "charge": -0.58, "hydrogen_bonds_accepted": 1, "angle_from_the_leaving_atom": 119}, {"atoms": "Si2–F4", "group": "F", "length_ang": 1.707, "bond_order": 0.51, "charge": -0.65, "hydrogen_bonds_accepted": 0, "angle_from_the_leaving_atom": 95}, {"atoms": "Si2–O10", "group": "O(P)", "length_ang": 1.87, "bond_order": 0.42, "charge": -0.97, "hydrogen_bonds_accepted": 0, "angle_from_the_leaving_atom": 89}]}, {"point": "saddle 2", "what": "Between the two ends of its descents, Si2–C5 breaks, H24 moves from O11 to O12 and H25 moves from O12 to C5.", "unstable_mode_per_cm": "1233i", "that_mode_mostly_changes": ["O12–H25", "C5–H25"], "free_energy_at_25_C_kJ_per_mol": {"ωB97M-V": 164.0, "PBE0-D3(BJ)": 156.8, "r²SCAN-D4": 145.2, "LC-ωPBE-D3(BJ)": 160.4, "ωB97M-V in C-PCM": 163.7}, "energy_without_thermal_terms_by_ωB97M-V_kJ_per_mol": 96.2, "centre": "Si2", "centre's_charge": 1.93, "centre's_neighbours": [{"atoms": "Si2–C5", "group": "CH₃(Si), which leaves", "length_ang": 1.982, "bond_order": 0.52, "charge": -1.1}, {"atoms": "Si2–O1", "group": "OH", "length_ang": 1.668, "bond_order": 0.72, "charge": -0.87, "hydrogen_bonds_accepted": 1, "angle_from_the_leaving_atom": 121}, {"atoms": "Si2–F3", "group": "F", "length_ang": 1.635, "bond_order": 0.61, "charge": -0.59, "hydrogen_bonds_accepted": 0, "angle_from_the_leaving_atom": 122}, {"atoms": "Si2–F4", "group": "F", "length_ang": 1.685, "bond_order": 0.53, "charge": -0.63, "hydrogen_bonds_accepted": 0, "angle_from_the_leaving_atom": 88}, {"atoms": "Si2–O10", "group": "O(P)", "length_ang": 1.765, "bond_order": 0.51, "charge": -0.99, "hydrogen_bonds_accepted": 0, "angle_from_the_leaving_atom": 88}], "other_changing_bonds": [{"atoms": "C5–H25", "length_ang": 1.356, "bond_order": 0.43}, {"atoms": "O12–H25", "length_ang": 1.297, "bond_order": 0.35}]}, {"point": "the products' complex", "molecules": "SiH₃PO₅F₂ + SiCH₆ + 3 H₂O", "free_energy_at_25_C_kJ_per_mol": {"ωB97M-V": -51.2, "PBE0-D3(BJ)": -50.3, "r²SCAN-D4": -60.2, "LC-ωPBE-D3(BJ)": -49.7, "ωB97M-V in C-PCM": -53.6}, "energy_without_thermal_terms_by_ωB97M-V_kJ_per_mol": -103.7, "centre": "Si2", "centre's_charge": 2.07, "centre's_neighbours": [{"atoms": "Si2–C5", "group": "CH₃(Si), which leaves", "length_ang": 3.8, "bond_order": 0, "charge": -0.88}, {"atoms": "Si2–O1", "group": "OH", "length_ang": 1.592, "bond_order": 0.85, "charge": -0.93, "hydrogen_bonds_accepted": 0}, {"atoms": "Si2–F3", "group": "F", "length_ang": 1.591, "bond_order": 0.65, "charge": -0.57, "hydrogen_bonds_accepted": 0}, {"atoms": "Si2–F4", "group": "F", "length_ang": 1.595, "bond_order": 0.65, "charge": -0.57, "hydrogen_bonds_accepted": 0}, {"atoms": "Si2–O9", "group": "O(P)", "length_ang": 1.618, "bond_order": 0.71, "charge": -0.98, "hydrogen_bonds_accepted": 0}]}], "barrier": {"at_25_C_kJ_per_mol": {"ωB97M-V": 164.0, "PBE0-D3(BJ)": 156.8, "r²SCAN-D4": 145.2, "LC-ωPBE-D3(BJ)": 160.4, "ωB97M-V in C-PCM": 163.7}, "range_over_the_methods_kJ_per_mol": 18.8, "that_range_as_percent_of_ωB97M-V's_barrier": 11, "by_ωB97M-V_it_runs": "from the separate reactants to saddle 2", "its_parts_by_ωB97M-V_kJ_per_mol": {"energy_in_a_vacuum": 23.1, "the_continuum": 73.1, "zero_point_energy": 4.4, "thermal_enthalpy": -6.2, "minus_T_times_entropy": 69.7}, "the_same_rise_by_the_structures'_B3LYP-D4_kJ_per_mol": 168.1}, "rates": [{"celsius": 25, "barrier_by_ωB97M-V_kJ_per_mol": 164.0, "log10_of_the_rate_per_second_with_1_mol_per_L_of_etchant": {"ωB97M-V": -15.9, "PBE0-D3(BJ)": -14.7, "r²SCAN-D4": -12.6, "LC-ωPBE-D3(BJ)": -15.3, "ωB97M-V in C-PCM": -15.9}, "log10_of_the_dilute_rate_constant_from_the_separate_reactants_by_ωB97M-V_L_per_mol_s": -15.9}, {"celsius": 80, "barrier_by_ωB97M-V_kJ_per_mol": 176.5, "log10_of_the_rate_per_second_with_1_mol_per_L_of_etchant": {"ωB97M-V": -13.2, "PBE0-D3(BJ)": -12.2, "r²SCAN-D4": -10.4, "LC-ωPBE-D3(BJ)": -12.7, "ωB97M-V in C-PCM": -13.2}}, {"celsius": 160, "barrier_by_ωB97M-V_kJ_per_mol": 194.5, "log10_of_the_rate_per_second_with_1_mol_per_L_of_etchant": {"ωB97M-V": -10.5, "PBE0-D3(BJ)": -9.6, "r²SCAN-D4": -8.2, "LC-ωPBE-D3(BJ)": -10.1, "ωB97M-V in C-PCM": -10.5}}], "net_reaction": {"about": "That bond's reaction with the neutral reagent, between separate molecules in the continuum with no explicit water, each at 1 mol/L but for water, which is pure. Against eight measured equilibria, ωB97M-V's net reactions are 28 kJ/mol (109%) too favourable for the four in which HF replaces a borate's OH, and 6 (47%) off on average for the rest.", "smiles": "O=P(O)(O)O + O[Si](F)(F)C[SiH3] >> C[SiH3] + O=P(O)(O)O[Si](O)(F)F", "free_energy_at_25_C_kJ_per_mol": {"ωB97M-V": -67.0, "PBE0-D3(BJ)": -62.4, "r²SCAN-D4": -71.5, "LC-ωPBE-D3(BJ)": -62.5, "CCSD(T)": -71.3, "ωB97M-V in C-PCM": -72.9}, "energy_without_thermal_terms_by_ωB97M-V_kJ_per_mol": -69.9}, "other_saddles_or_held_points": {"about": "These are the structures' own B3LYP-D4 energies, with no thermal terms, above the reactants' complex. None is on the paths above.", "list": [{"between": ["the reactants' complex", "an adduct"], "is_a_saddle": true, "energy_kJ_per_mol": 85.2, "changing_bonds_ang": ["Si–O 2.13", "O–H 1.42", "O–H 1.07"]}, {"between": ["the reactants' complex", "an adduct"], "is_a_saddle": true, "energy_kJ_per_mol": 101.9, "changing_bonds_ang": ["O–H 1.44", "Si–O 2.12", "Si–O 2.30", "O–H 1.05"]}, {"between": ["the reactants' complex", "an adduct"], "is_a_saddle": true, "energy_kJ_per_mol": 127.9, "changing_bonds_ang": ["Si–O 1.85", "Si–O 2.88"]}, {"between": ["the products' complex", "an adduct"], "is_a_saddle": true, "energy_kJ_per_mol": 186.0, "changing_bonds_ang": ["Si–C 1.99", "C–H 1.38", "O–H 1.27"]}]}, "starts_in_the_search": 6393, "series": ["Si–CH₂SiH₃, with OH or F on the centre, in which what changes is the number of F groups on the centre", "Si(OH)F₂–CH₂SiH₃ with each etchant"], "structures_ang": {"the separate cluster": ["O -2.133 -0.373 -1.530", "Si -1.218 0.187 -0.316", "F -1.182 1.797 -0.374", "F -1.950 -0.107 1.090", "C 0.461 -0.518 -0.341", "Si 1.703 0.136 0.915", "H -3.053 -0.086 -1.651", "H 0.880 -0.361 -1.351", "H 0.367 -1.610 -0.201", "H 1.187 -0.039 2.296", "H 1.958 1.580 0.682", "H 2.980 -0.606 0.781"], "the reactants' complex": ["O 0.833 0.217 2.016", "Si 2.185 0.371 1.139", "F 3.298 -0.500 1.909", "F 2.735 1.881 1.278", "C 2.049 -0.094 -0.620", "Si 1.739 -1.907 -1.021", "O -3.571 0.257 -0.413", "P -2.111 -0.201 0.005", "O -1.442 -0.533 -1.357", "O -1.404 0.837 0.819", "O -2.291 -1.558 0.746", "O -0.386 3.031 -0.547", "O -0.549 -2.167 2.525", "O -0.593 1.439 -2.722", "H -0.463 2.126 -2.014", "H 1.217 0.496 -1.041", "H 2.966 0.224 -1.147", "H 2.985 -2.684 -0.798", "H 1.342 -2.048 -2.443", "H 0.677 -2.478 -0.161", "H -4.127 0.583 0.317", "H -1.597 -1.803 1.467", "H -0.035 0.499 1.593", "H 0.516 3.214 -0.243", "H -0.718 2.309 0.035", "H 0.065 -1.400 2.512", "H -0.931 -2.176 3.417", "H -1.122 0.266 -1.933", "H -1.265 1.801 -3.320"], "saddle 1": ["O -0.810 1.040 -2.179", "Si -0.340 -0.479 -1.804", "F 1.278 -0.724 -1.695", "F -0.405 -1.055 -3.362", "C -1.424 -1.727 -0.980", "Si -0.544 -3.210 -0.246", "O 1.682 2.169 0.370", "P 0.601 1.304 1.090", "O 1.292 0.734 2.368", "O -0.451 2.346 1.617", "O -0.025 0.247 0.242", "O 3.444 0.860 -0.978", "O 0.197 -1.280 3.554", "O -1.928 2.967 -0.459", "H -1.115 1.664 -1.488", "H -2.005 -1.253 -0.175", "H -2.134 -2.108 -1.733", "H -1.533 -4.185 0.285", "H 0.278 -3.902 -1.272", "H 0.352 -2.814 0.870", "H 2.402 1.672 -0.158", "H 0.831 -0.053 2.824", "H -1.076 2.659 0.892", "H 2.857 0.211 -1.410", "H 3.828 1.380 -1.703", "H 0.190 -2.043 2.952", "H -0.738 -1.122 3.764", "H -1.818 3.867 -0.809", "H -2.887 2.838 -0.378"], "intermediate 1": ["O -0.759 1.653 -1.398", "Si -1.390 0.820 -0.087", "F -0.815 1.242 1.410", "F -2.647 1.958 0.108", "C -2.526 -0.643 -0.252", "Si -2.749 -1.675 1.294", "O 2.293 0.766 0.352", "P 1.495 -0.577 0.244", "O 2.217 -1.552 -0.726", "O 0.079 -0.328 -0.226", "O 1.600 -1.280 1.614", "O 0.243 -0.274 3.511", "O 2.599 -0.471 -3.016", "O 1.863 1.962 -1.915", "H -1.298 2.416 -1.658", "H -2.135 -1.321 -1.029", "H -3.525 -0.303 -0.568", "H -3.746 -2.754 1.061", "H -3.236 -0.844 2.427", "H -1.475 -2.313 1.709", "H 2.225 1.343 -0.482", "H 2.395 -1.171 -1.670", "H 2.415 0.472 -2.792", "H 1.045 -0.902 2.403", "H -0.377 -0.910 3.904", "H -0.315 0.357 3.018", "H 3.528 -0.497 -3.295", "H 0.874 1.953 -1.828", "H 2.124 2.873 -2.116"], "saddle 2": ["O -0.863 1.677 -1.333", "Si -1.057 1.190 0.250", "F -0.231 2.015 1.395", "F -2.399 2.183 0.479", "C -2.198 -0.365 0.709", "Si -2.179 -2.270 0.949", "O 2.575 1.076 0.171", "P 1.707 -0.182 0.565", "O 2.258 -1.422 -0.223", "O 0.273 0.052 0.030", "O 1.777 -0.426 2.034", "O -0.694 -0.526 2.878", "O 2.217 -0.967 -2.782", "O 1.718 1.703 -2.260", "H -1.495 2.347 -1.637", "H -2.187 -0.470 -0.399", "H -3.196 -0.008 0.993", "H -3.038 -2.860 -0.103", "H -2.736 -2.590 2.281", "H -0.798 -2.779 0.820", "H 2.378 1.412 -0.757", "H 2.276 -1.304 -1.236", "H 2.084 0.010 -2.770", "H 0.297 -0.476 2.677", "H -1.370 -0.366 1.783", "H -0.905 0.175 3.518", "H 3.069 -1.107 -3.224", "H 0.755 1.784 -2.048", "H 1.963 2.495 -2.761"], "the products' complex": ["O 0.164 0.860 -2.362", "Si -0.158 1.649 -1.017", "F 1.019 2.659 -0.669", "F -1.440 2.582 -1.191", "C 3.006 -0.370 -0.421", "Si 3.059 -0.189 1.439", "O -0.931 -0.449 2.419", "P -1.026 -0.618 0.881", "O -0.390 0.720 0.288", "O -2.543 -0.550 0.518", "O -0.309 -1.815 0.386", "O -0.352 -1.715 -2.364", "O -3.001 -0.991 -1.967", "O -1.803 1.731 3.440", "H 0.023 -0.133 -2.438", "H 2.034 -0.768 -0.747", "H 3.172 0.601 -0.915", "H 2.090 0.828 1.919", "H 2.742 -1.478 2.110", "H 4.414 0.233 1.888", "H -1.294 0.426 2.816", "H -2.124 -1.297 -2.295", "H -2.768 -0.717 -0.473", "H -0.214 -1.967 -1.420", "H 0.135 -2.352 -2.908", "H -3.182 -0.167 -2.446", "H -2.748 1.856 3.257", "H -1.366 2.496 3.031", "H 3.791 -1.065 -0.759"]}, "run_times": ["search by a learned potential (OrbMol-v2) plus a model of solvation (29 atoms): 1,054 s on 32 vCPUs (AMD EPYC).", "convergence of saddles, with the descents to their ends, by B3LYP-D4 in C-PCM water, in PySCF, 13 runs (29 atoms): 84 to 1,259 s each on 16 vCPUs (AMD EPYC, Intel Xeon).", "relaxation of the lowest candidates by B3LYP-D4 in C-PCM water, in PySCF, 4 runs (29 atoms): 232 to 848 s each on 16 vCPUs (AMD EPYC, Intel Xeon).", "vibrations by B3LYP-D4 in C-PCM water, in PySCF, 6 runs (29 atoms): 523 to 1,081 s each on 32 vCPUs (AMD EPYC, Intel Xeon).", "def2-TZVPD single points in PySCF, in four functionals in SMD water, and in ωB97M-V also in C-PCM and a vacuum, 7 runs (29 atoms): 630 to 1,344 s each on 8 vCPUs (AMD EPYC).", "search by a learned potential (OrbMol-v2) plus a model of solvation, 3 runs (12 to 17 atoms): 79 to 428 s each on 16 vCPUs (AMD EPYC, Intel Xeon).", "relaxation of the lowest candidates by B3LYP-D4 in C-PCM water, in PySCF, 5 runs (8 to 17 atoms): 22 to 276 s each on 4 vCPUs (AMD EPYC, Intel Xeon).", "vibrations by B3LYP-D4 in C-PCM water, in PySCF, 3 runs (8 to 12 atoms): 47 to 220 s each on 4 vCPUs (AMD EPYC, Intel Xeon).", "vibrations by B3LYP-D4 in C-PCM water, in PySCF, 2 runs (12 to 17 atoms): 139 to 212 s each on 16 vCPUs (AMD EPYC).", "search by a learned potential (OrbMol-v2) plus a model of solvation, 2 runs (8 atoms): 21 to 161 s each on 4 vCPUs (AMD EPYC, Intel Xeon).", "def2-TZVPD single points in PySCF, in four functionals in SMD water, and in ωB97M-V also in C-PCM and a vacuum, 5 runs (8 to 17 atoms): 48 to 246 s each on 4 vCPUs (AMD EPYC, Intel Xeon)."]}